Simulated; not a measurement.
{"material": "amorphous HfSiO₄ on monolayer WSe₂", "family": "amorphous insulators on monolayer channels", "design": {"channel": "WSe2", "host": "Hf", "guest": "Si", "share": 0.5, "nitrogen": 0}, "what": "one periodic stack of amorphous HfSiO₄ and monolayer WSe₂, with two interfaces", "formula": "Hf21W12H8O88Se24Si21", "method": "A stack is periodic, with one perfect trigonal prismatic sheet of 12 formula units between the two faces of a film of the insulator. The film was melted and quenched alone by the learned potential PET-MAD, with every mass set to 25 u, and four hydrogens on each face, which extra anions balance (two H₂O in an oxide). Restraints kept it within 21 Å, the anions apart, and each hydrogen on an anion near its face. That potential, with D3's dispersion, laid the sheet on the film and set the stack's height. Then r²SCAN+rVV10 relaxed its atoms for up to about eight steps at Γ, and r²SCAN at one other k-point lined up the sheet and the film's middle by the potentials at their atoms. The insulator's edges are medians over 6 cells of the glass alone, which PET-MAD quenched and r²SCAN relaxed. They are from PBE0 with 1/ε∞ of exact exchange, in one snapshot of PET-MAD's zero-point and 300 K vibrations. The sheet is cut from the 2H crystal, as r²SCAN+rVV10 relaxes that. Its edges are the free sheet's in HSE06, each moved as spin–orbit coupling moves r²SCAN's. The code is our DFT code, but for the crystal, the spin–orbit shifts and the glass's ε∞, which are VASP's.", "check_against_measurements": {"summary": "This method failed its check, against 20 barriers for holes by photoemission on MoS₂ and WS₂ of one or more layers. A change of insulator was 1.31 eV off (root mean square), where 0.5 was allowed and predicting no change gives 1.28. The values were 1.0 eV off, and the worst, one each of TiO₂ and ZnO, 2.5 eV. Three changes of channel on silica were 0.95 eV off, against 0.57. Six conduction edges by internal photoemission were from 0.4 eV too low to 1.4 eV too high. These figures are from before hydrogen was tethered to the anions in the melt. The channel's gap, which the barrier for electrons subtracts, is unchecked, as are the density, the permittivity and the bonds.", "properties": {}}, "caveats": ["The barriers rest on the dipoles of the film's faces, which the potential and the assumed amount of hydrogen set, and the standard errors leave that out. The potential feels no long-range field, and nothing keeps a film unpolarised. So a stack's barriers are for the film's middle, between faces whose own can differ by 2 eV. An insulator that is grown on a sheet may meet it quite differently, and its screening of the sheet's gap isn't included.", "A stack has a gap if r²SCAN gives it over 0.3 eV at its one k-point. The others are averaged in, and the mean is unsound if they are the majority.", "By our own rule, a cell is partly crystallised if its cations' strongest Bragg peak is over half a perfect crystal's. Glassy ones have 0.15 to 0.4 of it, and some lie between.", "The hybrid's gaps of these glasses can miss those of real films by about 2 eV either way. Silica's is 9.9 eV against a measured 8.9 (Afanas'ev and Stesmans, 2000).", "The quick quench leaves defects in some films, such as molecules of water, or silicon with under four anions."], "against_photoemission": "This very pair wasn't compared. In the check's SiO₂ on multilayer WSe₂, the insulator's conduction edge over the channel's valence edge is 0.41 eV below one group's measured value. This design may miss by another amount.", "this_stack": {"electron_barrier_ev": 0.991, "hole_barrier_ev": 4.806, "r2scan_gap_at_one_k_point_ev": 1.98}, "mean_of_all_stacks": {"electron_barrier_ev": 1.395, "hole_barrier_ev": 4.403, "percent_with_a_gap": 100.0}, "partly_crystallised": false, "strongest_bragg_peak_of_the_cations": 0.257, "closest_pair_across_without_hydrogen": {"atoms": "Se–O", "angstrom": 3.06}, "hydrogens_on_no_anion": 0, "oxygens_with_two_or_more_hydrogens": 0, "silicons_with_under_four_anions": 0, "quench_ps": 13.8, "structure_from_learned_potential": {"lattice_angstrom": [[11.424, 0.0, 0.0], [-5.712, 9.894, 0.0], [0.0, 0.0, 26.276]], "sites_fractional": [["W", 0.1596, 0.6638, 0.063], ["Se", 0.8273, 0.331, 0.0006], ["Se", 0.8259, 0.3317, 0.1264], ["W", 0.3261, 0.9976, 0.0626], ["Se", 0.9927, 0.6642, 0.0001], ["Se", 0.9934, 0.6643, 0.1265], ["W", 0.1597, 0.1643, 0.0637], ["Se", 0.826, 0.8313, 0.0007], ["Se", 0.8273, 0.8308, 0.1276], ["W", 0.3266, 0.4977, 0.064], ["Se", 0.9925, 0.1638, 0.0007], ["Se", 0.9941, 0.165, 0.1274], ["W", 0.4932, 0.8306, 0.0642], ["Se", 0.1599, 0.4963, 0.0003], ["Se", 0.1597, 0.4984, 0.1269], ["W", 0.4931, 0.3315, 0.0636], ["Se", 0.1591, 0.998, 0.9999], ["Se", 0.1605, 0.9976, 0.1265], ["W", 0.6601, 0.6645, 0.0643], ["Se", 0.3265, 0.3316, 0.0004], ["Se", 0.3266, 0.331, 0.1271], ["W", 0.827, 0.9975, 0.0646], ["Se", 0.494, 0.6646, 0.0011], ["Se", 0.4925, 0.6642, 0.1276], ["W", 0.66, 0.164, 0.0638], ["Se", 0.3277, 0.8303, 0.9998], ["Se", 0.3246, 0.8313, 0.1254], ["W", 0.8258, 0.4978, 0.0634], ["Se", 0.494, 0.1653, 0.0003], ["Se", 0.4923, 0.1637, 0.1263], ["W", 0.9931, 0.8314, 0.0635], ["Se", 0.6595, 0.4983, 0.0003], ["Se", 0.6596, 0.4971, 0.1271], ["W", 0.9933, 0.3308, 0.064], ["Se", 0.6604, 0.9959, 0.0015], ["Se", 0.6596, 0.998, 0.1277], ["Si", 0.1446, 0.5402, 0.6715], ["O", 0.3461, 0.5857, 0.8917], ["O", 0.1062, 0.2453, 0.3818], ["Hf", 0.6763, 0.2676, 0.5736], ["O", 0.234, 0.8095, 0.7462], ["Si", 0.0948, 0.0983, 0.387], ["O", 0.941, 0.9873, 0.3744], ["O", 0.5716, 0.9034, 0.3003], ["O", 0.0668, 0.8579, 0.7791], ["O", 0.862, 0.8377, 0.6195], ["Si", 0.7052, 0.788, 0.6043], ["O", 0.3975, 0.6108, 0.5105], ["O", 0.8106, 0.0018, 0.7198], ["Hf", 0.3042, 0.8416, 0.62], ["Hf", 0.6401, 0.0039, 0.6879], ["O", 0.1916, 0.418, 0.8059], ["O", 0.3642, 0.9676, 0.286], ["O", 0.8437, 0.508, 0.3801], ["O", 0.4458, 0.1694, 0.7185], ["Si", 0.0326, 0.3217, 0.8122], ["O", 0.4416, 0.6452, 0.7941], ["Si", 0.3831, 0.0953, 0.5536], ["O", 0.4062, 0.7897, 0.5739], ["Si", 0.295, 0.1702, 0.4603], ["O", 0.5932, 0.105, 0.2451], ["Si", 0.4237, 0.7618, 0.5155], ["Si", 0.7805, 0.4928, 0.6798], ["Hf", 0.3293, 0.015, 0.3562], ["Hf", 0.3775, 0.7614, 0.7468], ["O", 0.4528, 0.3727, 0.8035], ["Hf", 0.2268, 0.8802, 0.8227], ["Hf", 0.1614, 0.3104, 0.6049], ["O", 0.1968, 0.4916, 0.4182], ["O", 0.1407, 0.8181, 0.887], ["Hf", 0.5954, 0.0202, 0.8416], ["O", 0.8386, 0.5769, 0.4751], ["Hf", 0.9781, 0.3917, 0.286], ["Hf", 0.7349, 0.3069, 0.3832], ["O", 0.4523, 0.676, 0.4054], ["O", 0.9286, 0.374, 0.795], ["O", 0.4729, 0.5279, 0.7062], ["O", 0.5388, 0.1877, 0.3393], ["O", 0.6342, 0.4623, 0.6587], ["Si", 0.9257, 0.2233, 0.5118], ["O", 0.5439, 0.8369, 0.8694], ["Si", 0.7841, 0.3159, 0.7664], ["O", 0.7119, 0.1554, 0.6337], ["O", 0.6575, 0.4067, 0.5385], ["O", 0.6497, 0.2336, 0.8007], ["Si", 0.4898, 0.9474, 0.2627], ["Hf", 0.5252, 0.727, 0.3339], ["O", 0.7687, 0.8585, 0.4476], ["Hf", 0.931, 0.0132, 0.6544], ["Hf", 0.0996, 0.0565, 0.7736], ["Hf", 0.2268, 0.7433, 0.2835], ["Hf", 0.4554, 0.2039, 0.791], ["O", 0.3735, 0.0942, 0.4349], ["O", 0.3172, 0.1686, 0.5219], ["O", 0.2488, 0.2342, 0.7297], ["O", 0.7008, 0.8018, 0.5438], ["O", 0.6695, 0.1346, 0.9018], ["O", 0.5576, 0.9367, 0.7597], ["O", 0.9144, 0.7604, 0.404], ["O", 0.1467, 0.6826, 0.6549], ["O", 0.7786, 0.0931, 0.8144], ["Hf", 0.3532, 0.4401, 0.7651], ["Hf", 0.3168, 0.1637, 0.6665], ["O", 0.3723, 0.3663, 0.6288], ["O", 0.6983, 0.91, 0.6358], ["Si", 0.4152, 0.7015, 0.8488], ["O", 0.8307, 0.2742, 0.5392], ["Si", 0.9217, 0.6273, 0.4212], ["O", 0.5836, 0.6385, 0.6183], ["O", 0.1496, 0.3907, 0.2888], ["Hf", 0.2558, 0.7059, 0.4043], ["Si", 0.7303, 0.9064, 0.498], ["Si", 0.5141, 0.4997, 0.6515], ["O", 0.552, 0.3101, 0.2482], ["O", 0.8992, 0.647, 0.6841], ["O", 0.3854, 0.8125, 0.231], ["O", 0.6405, 0.3418, 0.441], ["O", 0.3412, 0.3213, 0.4432], ["O", 0.6799, 0.132, 0.4221], ["O", 0.8063, 0.3936, 0.6384], ["O", 0.4503, 0.1731, 0.6076], ["O", 0.1874, 0.8117, 0.3493], ["O", 0.5771, 0.8921, 0.4934], ["O", 0.0592, 0.5809, 0.2632], ["O", 0.2533, 0.083, 0.8153], ["Si", 0.8595, 0.0486, 0.7791], ["Si", 0.0603, 0.3478, 0.4055], ["O", 0.7659, 0.4304, 0.7368], ["O", 0.9142, 0.9596, 0.8047], ["O", 0.4688, 0.5651, 0.2926], ["O", 0.0279, 0.9631, 0.7048], ["O", 0.2778, 0.9394, 0.5626], ["O", 0.4162, 0.9139, 0.3919], ["O", 0.1895, 0.4883, 0.6224], ["Hf", 0.5096, 0.0195, 0.4534], ["O", 0.7821, 0.217, 0.7189], ["O", 0.3371, 0.7976, 0.4762], ["O", 0.3151, 0.7536, 0.8242], ["O", 0.1304, 0.1299, 0.6294], ["O", 0.0694, 0.272, 0.5408], ["O", 0.1354, 0.0796, 0.4455], ["Si", 0.6784, 0.4665, 0.4798], ["O", 0.9966, 0.4237, 0.689], ["O", 0.5885, 0.5375, 0.4681], ["O", 0.0741, 0.6567, 0.4293], ["O", 0.9495, 0.3482, 0.3653], ["Si", 0.6079, 0.2292, 0.2818], ["O", 0.9592, 0.2171, 0.6417], ["O", 0.3086, 0.6753, 0.3303], ["O", 0.4259, 0.0289, 0.8314], ["O", 0.2047, 0.0885, 0.3509], ["Hf", 0.4141, 0.5199, 0.4496], ["O", 0.7638, 0.319, 0.3011], ["O", 0.5233, 0.1128, 0.5271], ["O", 0.4429, 0.8706, 0.6739], ["O", 0.2566, 0.576, 0.7156], ["O", 0.2317, 0.9543, 0.6624], ["O", 0.7081, 0.766, 0.3548], ["Si", 0.8632, 0.2856, 0.6624], ["O", 0.0068, 0.2786, 0.8718], ["O", 0.0081, 0.1933, 0.7731], ["O", 0.9656, 0.2828, 0.4555], ["Si", 0.8309, 0.8374, 0.3943], ["O", 0.8399, 0.0586, 0.5138], ["Hf", 0.0762, 0.8062, 0.7056], ["O", 0.9057, 0.2604, 0.2298], ["H", 0.8101, 0.1989, 0.2268], ["H", 0.5447, 0.3819, 0.2644], ["H", 0.3739, 0.5136, 0.2836], ["H", 0.1608, 0.3231, 0.3065], ["H", 0.6312, 0.169, 0.9259], ["H", 0.2711, 0.5021, 0.8792], ["H", 0.0796, 0.761, 0.9129], ["H", 0.9138, 0.2346, 0.8829]]}, "structure_after_r2scan": {"lattice_angstrom": [[11.424, 0.0, 0.0], [-5.712, 9.894, 0.0], [0.0, 0.0, 26.276]], "sites_fractional": [["W", 0.0832, 0.6284, 0.0682], ["Se", 0.751, 0.297, 0.0061], ["Se", 0.7514, 0.2967, 0.1317], ["W", 0.2506, 0.9628, 0.0682], ["Se", 0.9175, 0.6297, 0.0046], ["Se", 0.9175, 0.6297, 0.132], ["W", 0.0843, 0.1294, 0.0679], ["Se", 0.7501, 0.7953, 0.0047], ["Se", 0.7516, 0.7967, 0.132], ["W", 0.2514, 0.4631, 0.0687], ["Se", 0.9174, 0.1292, 0.0042], ["Se", 0.918, 0.1285, 0.1314], ["W", 0.4171, 0.7953, 0.0696], ["Se", 0.0851, 0.4626, 0.0047], ["Se", 0.0841, 0.4626, 0.1321], ["W", 0.4177, 0.2958, 0.0686], ["Se", 0.0844, 0.9627, 0.0044], ["Se", 0.0842, 0.9631, 0.1317], ["W", 0.584, 0.6294, 0.069], ["Se", 0.2519, 0.2971, 0.0048], ["Se", 0.2504, 0.2954, 0.132], ["W", 0.7512, 0.9626, 0.068], ["Se", 0.4184, 0.6305, 0.0059], ["Se", 0.4173, 0.6288, 0.1331], ["W", 0.5833, 0.1285, 0.0687], ["Se", 0.2517, 0.7954, 0.0053], ["Se", 0.248, 0.795, 0.1318], ["W", 0.7504, 0.464, 0.0686], ["Se", 0.4176, 0.1292, 0.0048], ["Se", 0.417, 0.1285, 0.1323], ["W", 0.9177, 0.7963, 0.0682], ["Se", 0.5834, 0.4631, 0.005], ["Se", 0.5839, 0.4627, 0.1324], ["W", 0.9186, 0.2958, 0.0684], ["Se", 0.5822, 0.9606, 0.0054], ["Se", 0.5856, 0.9629, 0.1319], ["Si", 0.1636, 0.5478, 0.669], ["O", 0.3634, 0.5878, 0.8894], ["O", 0.1252, 0.2557, 0.3818], ["Hf", 0.697, 0.2786, 0.5726], ["O", 0.2512, 0.8144, 0.7448], ["Si", 0.1146, 0.1094, 0.3871], ["O", 0.9605, 0.9991, 0.3743], ["O", 0.5918, 0.9171, 0.2996], ["O", 0.0879, 0.8678, 0.7773], ["O", 0.8811, 0.8464, 0.6186], ["Si", 0.7243, 0.7959, 0.6029], ["O", 0.4176, 0.6184, 0.5085], ["O", 0.83, 0.0087, 0.7179], ["Hf", 0.3224, 0.8492, 0.6185], ["Hf", 0.6586, 0.011, 0.6864], ["O", 0.2094, 0.4243, 0.802], ["O", 0.3861, 0.9819, 0.2853], ["O", 0.8603, 0.5179, 0.3797], ["O", 0.4617, 0.1757, 0.7186], ["Si", 0.0512, 0.3274, 0.8097], ["O", 0.4589, 0.651, 0.7921], ["Si", 0.4051, 0.1069, 0.5526], ["O", 0.4228, 0.7957, 0.5722], ["Si", 0.316, 0.1812, 0.4595], ["O", 0.6152, 0.1205, 0.2452], ["Si", 0.4409, 0.7685, 0.5137], ["Si", 0.8001, 0.5006, 0.6789], ["Hf", 0.3504, 0.0268, 0.3552], ["Hf", 0.3964, 0.7683, 0.7456], ["O", 0.4716, 0.3791, 0.8022], ["Hf", 0.2454, 0.8858, 0.8213], ["Hf", 0.1801, 0.3167, 0.6027], ["O", 0.2184, 0.5039, 0.4163], ["O", 0.1553, 0.8261, 0.8843], ["Hf", 0.6145, 0.0257, 0.8423], ["O", 0.8593, 0.5889, 0.4743], ["Hf", 0.9971, 0.406, 0.2848], ["Hf", 0.7559, 0.3172, 0.3828], ["O", 0.4752, 0.6881, 0.4035], ["O", 0.9474, 0.3809, 0.7939], ["O", 0.4922, 0.5352, 0.7045], ["O", 0.5601, 0.1993, 0.3396], ["O", 0.6533, 0.469, 0.6577], ["Si", 0.9443, 0.2334, 0.5098], ["O", 0.5597, 0.8405, 0.8673], ["Si", 0.8026, 0.3224, 0.7654], ["O", 0.7309, 0.1635, 0.6325], ["O", 0.6793, 0.4191, 0.5384], ["O", 0.6689, 0.2409, 0.7999], ["Si", 0.5116, 0.9623, 0.2613], ["Hf", 0.5445, 0.739, 0.3316], ["O", 0.7853, 0.8651, 0.446], ["Hf", 0.9517, 0.0211, 0.6534], ["Hf", 0.119, 0.0642, 0.7727], ["Hf", 0.2481, 0.758, 0.2812], ["Hf", 0.4744, 0.2098, 0.7913], ["O", 0.3938, 0.1045, 0.4345], ["O", 0.3399, 0.1817, 0.5213], ["O", 0.265, 0.242, 0.7278], ["O", 0.7224, 0.8131, 0.5425], ["O", 0.6871, 0.1344, 0.9013], ["O", 0.5769, 0.9414, 0.7578], ["O", 0.9327, 0.7707, 0.4025], ["O", 0.1643, 0.6891, 0.6523], ["O", 0.7955, 0.0984, 0.8122], ["Hf", 0.3733, 0.4463, 0.7635], ["Hf", 0.3359, 0.1715, 0.6654], ["O", 0.3927, 0.374, 0.6273], ["O", 0.7135, 0.9151, 0.6345], ["Si", 0.431, 0.7047, 0.8473], ["O", 0.8512, 0.2847, 0.5383], ["Si", 0.9407, 0.6384, 0.4201], ["O", 0.6039, 0.6454, 0.6164], ["O", 0.1688, 0.4039, 0.2886], ["Hf", 0.2752, 0.7175, 0.402], ["Si", 0.7483, 0.9151, 0.4962], ["Si", 0.5339, 0.5072, 0.6498], ["O", 0.5705, 0.323, 0.2491], ["O", 0.9181, 0.6552, 0.6831], ["O", 0.4067, 0.8276, 0.2297], ["O", 0.6617, 0.3507, 0.4415], ["O", 0.3625, 0.3318, 0.4415], ["O", 0.7006, 0.1414, 0.422], ["O", 0.8267, 0.4021, 0.6375], ["O", 0.4714, 0.1834, 0.607], ["O", 0.2089, 0.8243, 0.3483], ["O", 0.5948, 0.9, 0.4924], ["O", 0.0792, 0.5955, 0.2635], ["O", 0.2729, 0.0899, 0.8141], ["Si", 0.8764, 0.0535, 0.7775], ["Si", 0.0812, 0.3606, 0.4039], ["O", 0.7856, 0.4374, 0.7356], ["O", 0.9331, 0.9659, 0.803], ["O", 0.4882, 0.5741, 0.2922], ["O", 0.0482, 0.9721, 0.7036], ["O", 0.2996, 0.9512, 0.5618], ["O", 0.4373, 0.9255, 0.3909], ["O", 0.2061, 0.4934, 0.62], ["Hf", 0.5299, 0.0296, 0.4524], ["O", 0.8014, 0.2243, 0.7178], ["O", 0.3544, 0.8041, 0.4746], ["O", 0.3303, 0.7561, 0.8223], ["O", 0.1499, 0.1375, 0.6282], ["O", 0.0866, 0.2769, 0.5392], ["O", 0.1556, 0.0908, 0.4456], ["Si", 0.6993, 0.4773, 0.4793], ["O", 0.0166, 0.431, 0.6877], ["O", 0.6089, 0.5476, 0.4668], ["O", 0.0932, 0.667, 0.4273], ["O", 0.9702, 0.362, 0.3644], ["Si", 0.6289, 0.2439, 0.2817], ["O", 0.9784, 0.2248, 0.6403], ["O", 0.3302, 0.6893, 0.3284], ["O", 0.4448, 0.0324, 0.8287], ["O", 0.2243, 0.0992, 0.3511], ["Hf", 0.4356, 0.531, 0.4469], ["O", 0.7846, 0.3339, 0.3013], ["O", 0.5448, 0.1236, 0.5263], ["O", 0.4608, 0.8808, 0.6721], ["O", 0.2777, 0.586, 0.7123], ["O", 0.2502, 0.9621, 0.6614], ["O", 0.728, 0.7788, 0.3524], ["Si", 0.8825, 0.2932, 0.6613], ["O", 0.0317, 0.2832, 0.8691], ["O", 0.0247, 0.1987, 0.7706], ["O", 0.9868, 0.299, 0.4545], ["Si", 0.8493, 0.8478, 0.3925], ["O", 0.8571, 0.0688, 0.5106], ["Hf", 0.0959, 0.8143, 0.7045], ["O", 0.9223, 0.2762, 0.2294], ["H", 0.8279, 0.2095, 0.2262], ["H", 0.5676, 0.3996, 0.2632], ["H", 0.3935, 0.5216, 0.2827], ["H", 0.1773, 0.3278, 0.2989], ["H", 0.6994, 0.1958, 0.9286], ["H", 0.2858, 0.5039, 0.8788], ["H", 0.0973, 0.7744, 0.9118], ["H", 0.941, 0.2349, 0.8826]]}, "definitions": "The barrier for holes is the channel's valence edge less the insulator's, and that for electrons is the insulator's conduction edge less the channel's. By our own rule, the glass's valence edge passes over one filled level for every 20 anions, which in oxides usually puts it 0.2 to 0.7 eV under the highest, and with nitrogen can put it further. Its conduction edge passes over up to as many empty levels that are spread over fewer than ten atoms.", "run_times": ["r²SCAN and HSE06 on the channel in our DFT code, 2 runs (3 to 12 atoms): 24 to 45 s each on 16 vCPUs (AMD EPYC, Intel Xeon).", "melt, quench and vibrations of the glass with PET-MAD, 6 runs (108 atoms): 848 to 2,033 s each on 4 vCPUs (AMD EPYC, Intel Xeon).", "r²SCAN relaxation of the glass in our DFT code, 6 runs (108 atoms): 125 to 521 s each on 16 vCPUs (AMD EPYC, Intel Xeon).", "levels of the glass in our DFT code, once with HSE06 and twice with dielectric-dependent PBE0, 6 runs (108 atoms): 339 to 556 s each on 16 vCPUs (AMD EPYC).", "melt and quench of the film with PET-MAD, 16 runs (138 atoms): 853 to 2,186 s each on 4 vCPUs (AMD EPYC, Intel Xeon).", "relaxation of the sheet on the film with PET-MAD and D3, 16 runs (174 atoms): 344 to 822 s each on 4 vCPUs (AMD EPYC).", "r²SCAN+rVV10 relaxation of the stack in our DFT code, 16 runs (174 atoms): 112 to 174 s each on 16 vCPUs (AMD EPYC)."]}